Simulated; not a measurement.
{"formula": "Li2CaTa2O7", "space_group": "Cmcm", "property": "relaxed structure and formation energy", "method": {"name": "r²SCAN", "program": "dft", "known_error": "On oxides and halides in our tests, it missed measured formation enthalpies by 0.07 eV per atom and volumes by 1% on average. Its competing phases and elements may have used any of our builds. Put on one zero, their energies agreed within 0.13 meV per atom in nine of ten, but about one magnetic run in fifty ended in another state."}, "notes": ["A learned potential took the relaxation's first steps, and DFT finished it. No distortion of lower symmetry was looked for, except any that an order of spins or orbitals brings, so the crystal may be unstable against one.", "The values with spin–orbit coupling rest on a further run, with no atom moved. All the others leave it out.", "The hull is built from a list of measured and predicted phases of these elements, in the same method. Most of those were relaxed by a learned potential and then loosely by DFT, which in a few left the potential's cell as it was.", "In our tests the cohesive energies of 22 transition metals missed by 0.4 eV per atom on average, and a compound carries its elements' errors in proportion.", "A label such as O1 counts that element's sites, in the structure's order.", "The formation energy is relative to bcc Li, fcc Ca, bcc Ta and O₂ molecules.", "A real form can lie above another if it is made at high pressure or temperature. DFT can also misrank two forms, as r²SCAN puts rutile above anatase, and hcp Co above bcc.", "In a wide-gap oxide of Ti, V, Nb, Ta, Mo or W, the gap in r²SCAN is typically 0 to 15% below the measured edge of absorption, by our tests."], "values": {"formation_energy_eV_per_atom": -3.04, "energy_above_hull_meV_per_atom": 6, "cohesive_energy_eV_per_atom": 6.46, "band_gap_eV": 3.13, "gap_is_direct": true, "least_direct_gap_eV": 3.13, "density_g_per_cm3": 6.37, "volume_Å3_per_atom": 11.47, "magnetic_order": "none", "formation_energy_with_spin_orbit_eV_per_atom": -3.038, "band_gap_with_spin_orbit_eV": 3.12, "least_direct_gap_with_spin_orbit_eV": 3.13, "dimensions_of_bonding": 3, "is_polar": false, "nearest_neighbours_Å": {"Ta–O": 1.86, "Li–O": 1.96, "Ca–O": 2.31}, "neighbours": {"Li": "5 O (2 at 1.96, 1 at 2.12 and 2 at 2.21 Å) [LiO₅ trigonal bipyramid]", "Ca": "11 O (5 at 2.31 to 2.47 and 6 at 2.80 to 2.91 Å) [1 more O at 3.20 Å]", "Ta": "6 O at 1.86 to 2.09 Å [TaO₆ octahedron, uneven bonds, angles 84 to 99°]", "O1": "2 Ta at 2.09 Å (154° apart) and 3 Ca (1 at 2.31 and 2 at 2.80 Å)", "O2": "2 Ta at 1.97 Å, 1 Li at 2.12 Å and 2 Ca at 2.91 Å", "O3": "2 Ta at 2.00 Å (150° apart) and 2 Ca at 2.47 Å", "O4": "1 Ta at 1.86 Å and 4 Li (2 at 1.96 and 2 at 2.21 Å)"}, "shortest_distances_of_other_pairs_Å": {"Li–Li": 2.76, "Li–Ta": 2.99, "Ca–Ta": 3.41, "Ta–Ta": 3.87, "Ca–Ca": 3.9}, "lowest_mixture_of_other_formulas": [{"formula": "Li3TaO4", "space_group": "C2/c", "share_of_atoms": 0.444, "formation_energy_eV_per_atom": -2.71, "structure_is_from": "the Materials Project"}, {"formula": "Ca2Ta2O7", "space_group": "P2_1", "share_of_atoms": 0.306, "formation_energy_eV_per_atom": -3.328, "structure_is_by_analogy": true}, {"formula": "CaTa2O6", "space_group": "Pnma", "share_of_atoms": 0.25, "formation_energy_eV_per_atom": -3.29, "structure_is_from": "the Materials Project"}], "energy_above_that_mixture_meV_per_atom": 4}, "structure": {"cell": {"a": 18.077, "b": 5.511, "c": 5.529}, "sites": [["Li", "8e", 0.237, 0, 0], ["Ca", "4c", 0, 0.2499, 0.25], ["Ta", "8g", 0.1127, 0.7461, 0.25], ["O", "4c", 0, 0.8312, 0.25], ["O", "8e", 0.1198, 0, 0], ["O", "8e", 0.4158, 0, 0], ["O", "8g", 0.2147, 0.6961, 0.25]], "relaxed_in": "r²SCAN", "before_relaxation": {"source": "a calculated one from the Materials Project", "space_group": "Cmcm", "cell": {"a": 18.015, "b": 5.503, "c": 5.515}, "sites": [["Li", "8e", 0.2369, 0, 0], ["Ca", "4c", 0, 0.249, 0.25], ["Ta", "8g", 0.1132, 0.7458, 0.25], ["O", "4c", 0, 0.8303, 0.25], ["O", "8e", 0.1201, 0, 0], ["O", "8e", 0.4153, 0, 0], ["O", "8g", 0.2154, 0.697, 0.25]]}}, "notes_on_the_results": {"notes": ["Through its 5 O, Li shares edges with 4 Li and 2 Ta, and corners with 4 Li (Li–O–Li 141°), 2 Ca and 2 Ta. Through its 11 O, Ca shares faces with 2 Ca and 6 Ta, edges with 2 Ca and 2 Ta, and corners with 4 Li and 2 Ca. Through its 6 O, Ta shares faces with 3 Ca, edges with 2 Li and 1 Ca, and corners with 2 Li and 5 Ta (Ta–O–Ta 150 to 173°).", "The crystal lies 6 meV per atom above another structure of this formula, one from the Materials Project in space group Pnma. That structure has a formation energy of −3.046 eV per atom and 11.4 Å³ per atom, and is listed with 48 atoms in its primitive cell. On its own mesh of k-points, that structure's gap is 3.5 eV in r²SCAN. The Materials Project or the COD lists a sample in that space group.", "The relaxed crystal is itself among the listed phases, one from the Materials Project, and the Materials Project or the COD lists a sample in its space group.", "No moments survive from a start with parallel spins.", "The band gap is direct, at the zone-boundary point k = (1, 0, 0). The valence bands are as high at a point near k = (1, 0.11, 0), to within 0.01 eV. Here k is in the reciprocal axes of the conventional cell."]}, "run_times": {"relaxation_and_ground_state": ["r²SCAN single point, 2 runs (24 atoms): 9 s (24 k-points) and 17 s (36 k-points, spin-polarised) on 4 vCPUs (AMD EPYC).", "r²SCAN single point (24 atoms, 189 k-points): 9 s on 16 vCPUs (AMD EPYC).", "r²SCAN relaxation (24 atoms, 36 k-points, 6 steps): 9 s on 16 vCPUs (AMD EPYC).", "r²SCAN single point with band energies, 2 runs (24 atoms, 36 k-points): 9 s (bands at 35 k-points) and 11 s (bands at 74 k-points) on 16 vCPUs (AMD EPYC).", "r²SCAN single point with band energies (24 atoms, 36 k-points, bands at 11 k-points): 11 s on 4 vCPUs (AMD EPYC).", "r²SCAN+SOC single point with band energies (24 atoms, 24 k-points, bands at 13 k-points): 10 s on 16 vCPUs (AMD EPYC).", "Together these used 15 vCPU-minutes."]}}